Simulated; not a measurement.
{"subject": "Diffusion of one Cu adatom at a close-packed step of Ta(110)", "series": ["Adatoms at a close-packed step of Ta(110), in which the adatom changes", "Cu adatoms at a close-packed step of metals' bcc (110) faces, in which the substrate's metal changes"], "substrate": "The cell has Ta₈₀ and one adatom, in 11.37 × 12.28 Å at 90°, and is 25.1 Å high. It was cut from the bcc crystal (a = 3.281 Å in PBEsol), with close-packed rows along x, and its lowest 40 atoms are held. The slab is the vicinal (5 4 1) face, whose straight steps have no kinks and lie only four or five rows apart. The clean slab was relaxed in each semilocal method, also from one random shake, which found nothing lower by over 0.02 eV. No other reconstruction was tried, whatever the real face does.", "method": {"PBEsol": "Plane-wave PAW in the DFT code, with a cutoff of 420 eV (the middle of a smooth one), 3 × 3 k-points centred on Γ, Gaussian smearing of 0.15 eV extrapolated to zero, and a dipole correction. Sites and saddles were run without spin, unless a test of each found a lower magnetic state. Each site and saddle is converged to 0.03 eV/Å on DFT's own forces, and each saddle's DFT curvature along its path is negative or nearly zero, unless a doubt says otherwise. Forces had an SCF tolerance of 1e-6 eV an atom, which is looser than the default. Each energy had the default, and the program's search for lower electronic states. In a magnetic slab that search keeps the order of the slab's moments.", "r²SCAN+rVV10": "Converged in the same way at its own lattice constant (+0.4%), with a cutoff of 450 eV. Its points began at PBEsol's, and it had no search of its own for other sites or paths.", "RPBE": "Converged in the same way at its own lattice constant (+1.8%), with a cutoff of 420 eV. Its points began at PBEsol's, and it had no search of its own for other sites or paths.", "search": "The learned potential PET-MAD-S v1.6.0 and then PET-OMAD-S v1.0.0, corrected to this case's 34 PBEsol points, proposed the structures. From 26 unlike places it found 4 sites and traced 5 paths between sites, and 1 exchange with one surface atom, of which DFT followed the lowest if it came within about 0.6 eV of the hops. Every energy here is DFT's, but which sites a saddle joins, and the stability of each point in other directions, rest on that corrected potential.", "left_out": "The energies have no zero-point or thermal part, and no spin–orbit coupling. The cell is neutral, and the surface has no defects but those named."}, "known_errors": ["Against 5 measured barriers along steps, r²SCAN+rVV10's median error is 35% (0.27 eV), and against 10 measured Ehrlich–Schwoebel barriers it is 0.15 eV (120% of their mean size), with 0.68 eV the worst. PBEsol's are 39% and 136%, and RPBE's 30% and 98%. Always guessing the median measured value would err by 18% and 0.05 eV (44%), so both miss our marks. It was noticed afterwards that one measured descent probably counts from a trap at the step's brink. Counted so, r²SCAN+rVV10's median error falls to 0.10 eV (85%), which still misses. Real steps have kinks, at which descent can be easier. On flat faces, mostly of metals, r²SCAN+rVV10's barriers have a median error of 26% against 87 measurements, which misses our mark of 20%.", "Against 26 measured adsorption energies of metal atoms, nearly all on metals, r²SCAN+rVV10's median error is 26% (0.53 eV; always guessing the measured median gives 15%), and it binds too strongly in 21. That misses our mark of 10%.", "A harder search from other starts, begun on another potential, was made for 7 random cases of this sort (1 slower one had not ended, and may do worse). It changed none of 27 barriers by over 0.03 eV, and 1 more had a value in only one of the searches. Rearranged structures are only met by chance, and it met one over 0.1 eV below the usual search's lowest in none of those cases.", "In 4 random cases at steps, one more layer with a finer k-mesh and more vacuum changed barriers by a mean of 0.02 eV (4% of their mean size) and at most 0.05 eV, and adsorption energies by a mean of 0.01 eV (1% or less of their mean size) and at most 0.01 eV. It changed one case's Ehrlich–Schwoebel barriers by more, from +0.09 to -0.06 eV by a hop, and from -0.07 to -0.16 by exchange. Wider terraces weren't tried. "], "meanings": "An adsorption energy is from the clean slab and the free atom, and is negative where the atom binds. The terrace's hop runs along the step, between the first and second rows behind the edge's own. A barrier for descending counts from the lowest site at the brink, or from the terrace's if the brink has none. An Ehrlich–Schwoebel barrier is the descent's saddle less that of the terrace's hop. In an exchange the adatom takes the place of an atom of the edge, and pushes it out to the step's foot. Exchange on the terrace and along the foot isn't covered, though on some (100) faces it is the terrace's easier move.", "doubts": ["Some of these results are doubtful; see the notes after them."], "energies_eV": {"barrier for hopping on the terrace": {"PBEsol": 0.351, "r²SCAN+rVV10": 0.334, "RPBE": 0.296}, "barrier for hopping along the step's foot": {"PBEsol": 0.373, "r²SCAN+rVV10": 0.387, "RPBE": 0.312}, "barrier for descending by a hop": {"PBEsol": 0.643, "r²SCAN+rVV10": 0.701, "RPBE": 0.494}, "Ehrlich–Schwoebel barrier, by a hop": {"PBEsol": 0.456, "r²SCAN+rVV10": 0.509, "RPBE": 0.339}, "barrier for descending by exchange": {"PBEsol": 0.981, "r²SCAN+rVV10": 0.976, "RPBE": 1.024}, "Ehrlich–Schwoebel barrier, by exchange": {"PBEsol": 0.794, "r²SCAN+rVV10": 0.784, "RPBE": 0.869}, "energy at the step's foot, from the terrace": {"PBEsol": -0.402, "r²SCAN+rVV10": -0.416, "RPBE": -0.264}, "adsorption energy at the step's foot": {"PBEsol": -4.388, "r²SCAN+rVV10": -4.48, "RPBE": -3.505}}, "agreement_between_methods": ["The barrier for hopping along the step's foot spans 0.075 eV among these 3 methods, or 21% of their mean size.", "The adsorption energy at the step's foot spans 0.975 eV among these 3 methods, or 24% of their mean size.", "Of descent by a hop and descent by exchange, descent by a hop is lower in PBEsol, r²SCAN+rVV10 and RPBE.", "They agree on the sign of each energy that more than one of them gives."], "rates_per_second": {"about": "At 25, 100, 250 and 400 °C, for crossing one copy of that saddle from the site that its barrier counts from, by transition-state theory with no tunnelling or recrossing. Every method takes PBEsol's prefactors, which treat the adatom alone, on a held slab, as a quantum harmonic oscillator. The prefactors haven't been checked against measurements, and an error of 0.1 eV in a barrier changes a rate 49-fold at 25 °C and 5.6-fold at 400 °C.", "hopping on the terrace": {"prefactor": "1.3e12, 1.3e12, 1.3e12, 1.3e12 (from vibrations of 1.3, 3.7 and 5.3 THz at the site, and 3.4 and 5.6 THz across the saddle)", "PBEsol": "1.5e6, 2.4e7, 5.5e8, 3.1e9", "r²SCAN+rVV10": "3.0e6, 4.1e7, 8.0e8, 4.2e9", "RPBE": "1.3e7, 1.3e8, 1.9e9, 8.0e9", "fastest_over_slowest": "8.5, 5.5, 3.4, 2.6"}, "hopping along the step's foot": {"prefactor": "2.5e12, 2.5e12, 2.5e12, 2.5e12 (from vibrations of 2.5, 3.3 and 5.4 THz at the site, and 3.3 and 5.4 THz across the saddle)", "PBEsol": "1.2e6, 2.3e7, 6.4e8, 4.0e9", "r²SCAN+rVV10": "7.2e5, 1.5e7, 4.7e8, 3.2e9", "RPBE": "1.3e7, 1.5e8, 2.5e9, 1.2e10", "fastest_over_slowest": "19, 10, 5.3, 3.6"}, "descending by a hop": {"prefactor": "1.7e12, 1.7e12, 1.7e12, 1.7e12 (from vibrations of 1.4, 3.6 and 5.3 THz at the site, and 3.0 and 5.3 THz across the saddle)", "PBEsol": "2.3e1, 3.5e3, 1.1e6, 2.6e7", "r²SCAN+rVV10": "2.4e0, 5.7e2, 3.0e5, 9.4e6", "RPBE": "7.5e3, 3.6e5, 2.9e7, 3.3e8", "fastest_over_slowest": "3.2e3, 6.2e2, 99, 35"}, "descending by exchange": {"prefactor": "1.3e12, 1.3e12, 1.3e12, 1.3e12 (assumed to be that for hopping on the terrace, so these rates may be tenfold off or more)", "PBEsol": "3.5e-5, 7.4e-2, 4.7e2, 6.0e4", "r²SCAN+rVV10": "4.2e-5, 8.7e-2, 5.2e2, 6.5e4", "RPBE": "6.5e-6, 2.0e-2, 1.8e2, 2.8e4", "fastest_over_slowest": "6.5, 4.4, 2.9, 2.3"}}, "sites_and_saddles_in_PBEsol": {"terrace site": {"nearest_neighbours_A": "2 Ta at 2.55, 1 Ta at 2.87, 1 Ta at 2.94", "distance_beyond_the_edge's_row_A": -3.9, "height_over_the_edge's_row_A": 1.95, "most_displaced_atom_of_the_slab": "Ta, by 0.08 Å", "adatom's_Bader_charge_e": -0.42, "adatom's_Hirshfeld_moment_muB": 0.0, "change_in_the_work_function_eV": -0.13, "atoms_around_the_adatom_A": "Cu 0.00 0.00 0.00; Ta 1.05 1.01 -2.09; Ta -0.97 -1.76 -1.58; Ta -1.80 0.92 -2.03; Ta 1.87 -1.65 -1.56; Ta 0.04 -0.76 -4.00"}, "saddle on the terrace": {"energy_over_the_terrace_site_eV": 0.351, "nearest_neighbours_A": "1 Ta at 2.50, 1 Ta at 2.51", "distance_beyond_the_edge's_row_A": -3.87, "height_over_the_edge's_row_A": 2.07, "most_displaced_atom_of_the_slab": "Ta, by 0.11 Å", "adatom's_Bader_charge_e": -0.38, "adatom's_Hirshfeld_moment_muB": 0.0, "change_in_the_work_function_eV": -0.15, "adatom's_rough_share_of_the_motion_along_the_path": 0.98, "atoms_around_the_adatom_A": "Cu 0.00 0.00 0.00; Ta -0.47 1.01 -2.24; Ta 0.49 -1.75 -1.73; Ta -2.34 -1.65 -1.65; Ta 2.36 0.94 -2.13; Ta -3.30 0.98 -2.19; Ta 3.32 -1.69 -1.69"}, "site at the brink": {"energy_over_the_terrace_site_eV": 0.164, "nearest_neighbours_A": "2 Ta at 2.54, 1 Ta at 2.88, 1 Ta at 2.90", "distance_beyond_the_edge's_row_A": -1.22, "height_over_the_edge's_row_A": 1.92, "most_displaced_atom_of_the_slab": "Ta, by 0.17 Å", "adatom's_Bader_charge_e": -0.43, "adatom's_Hirshfeld_moment_muB": 0.0, "change_in_the_work_function_eV": -0.07, "atoms_around_the_adatom_A": "Cu 0.00 0.00 0.00; Ta -0.84 -1.72 -1.68; Ta 1.01 1.05 -2.08; Ta -1.83 0.91 -2.02; Ta 1.97 -1.43 -1.57; Ta 0.07 -0.77 -4.02"}, "saddle of the descent by a hop": {"energy_over_the_terrace_site_eV": 0.807, "nearest_neighbours_A": "1 Ta at 2.54, 1 Ta at 2.55", "distance_beyond_the_edge's_row_A": 1.1, "height_over_the_edge's_row_A": 1.85, "most_displaced_atom_of_the_slab": "Ta, by 0.04 Å", "adatom's_Bader_charge_e": -0.34, "adatom's_Hirshfeld_moment_muB": 0.0, "change_in_the_work_function_eV": -0.05, "adatom's_rough_share_of_the_motion_along_the_path": 0.99, "atoms_around_the_adatom_A": "Cu 0.00 0.00 0.00; Ta 1.42 0.73 -1.99; Ta -1.41 0.73 -2.00; Ta 0.37 -1.13 -3.79; Ta 0.38 3.26 -2.43; Ta -2.48 -1.13 -3.80; Ta -0.53 1.52 -4.40"}, "saddle of the descent by exchange": {"energy_over_the_terrace_site_eV": 1.145, "nearest_neighbours_A": "1 Ta at 2.49, 1 Ta at 2.58, 1 Ta at 2.66, 1 Ta at 2.80, 1 Ta at 2.96", "distance_beyond_the_edge's_row_A": -0.63, "height_over_the_edge's_row_A": 0.86, "most_displaced_atom_of_the_slab": "Ta, by 1.73 Å, with its neighbours 1 Cu at 2.49, 1 Ta at 2.57, 1 Ta at 2.58, 1 Ta at 2.89 Å", "adatom's_Bader_charge_e": -0.65, "adatom's_Hirshfeld_moment_muB": 0.0, "change_in_the_work_function_eV": 0.02, "adatom's_rough_share_of_the_motion_along_the_path": 0.36, "atoms_around_the_adatom_A": "Cu 0.00 0.00 0.00; Ta 0.16 -2.44 -0.51; Ta -1.36 1.83 -1.20; Ta 1.59 1.82 -1.12; Ta 2.57 -0.86 -0.72; Ta 0.60 -0.04 -2.90; Ta -2.83 -0.75 -0.82; Ta -2.23 0.06 -3.18; Ta -1.36 -2.66 -2.57; Ta 1.62 -2.68 -2.62"}, "site at the step's foot": {"energy_over_the_terrace_site_eV": -0.402, "nearest_neighbours_A": "1 Ta at 2.47, 1 Ta at 2.71, 1 Ta at 2.73, 1 Ta at 2.83", "distance_beyond_the_edge's_row_A": 2.56, "height_over_the_edge's_row_A": -0.21, "most_displaced_atom_of_the_slab": "Ta, by 0.11 Å", "adatom's_Bader_charge_e": -0.51, "adatom's_Hirshfeld_moment_muB": 0.0, "change_in_the_work_function_eV": 0.0, "atoms_around_the_adatom_A": "Cu 0.00 0.00 0.00; Ta 1.02 0.72 -2.14; Ta -0.87 -2.01 -1.60; Ta -0.83 2.59 -0.22; Ta -1.88 0.68 -1.99; Ta 1.95 2.46 -0.27; Ta 1.96 -1.93 -1.59"}, "saddle along the step's foot": {"energy_over_the_terrace_site_eV": -0.029, "nearest_neighbours_A": "1 Ta at 2.46, 1 Ta at 2.68, 1 Ta at 2.71", "distance_beyond_the_edge's_row_A": 2.64, "height_over_the_edge's_row_A": -0.07, "most_displaced_atom_of_the_slab": "Ta, by 0.11 Å", "adatom's_Bader_charge_e": -0.45, "adatom's_Hirshfeld_moment_muB": 0.0, "change_in_the_work_function_eV": 0.0, "adatom's_rough_share_of_the_motion_along_the_path": 0.95, "atoms_around_the_adatom_A": "Cu 0.00 0.00 0.00; Ta -0.58 0.77 -2.26; Ta 0.50 -1.94 -1.79; Ta 0.52 2.62 -0.41; Ta 2.29 0.73 -2.13; Ta -2.29 2.52 -0.45; Ta -2.32 -1.88 -1.73; Ta -3.42 0.75 -2.23"}}, "clean_surface": {"work_function_eV": {"PBEsol": 4.48, "r²SCAN+rVV10": 4.53, "RPBE": 4.24}, "largest_Hirshfeld_moment_of_an_atom_muB": {"PBEsol": 0.0, "r²SCAN+rVV10": 0.38, "RPBE": 0.0}}, "free_atom": {"moment_muB": {"PBEsol": 1.0, "r²SCAN+rVV10": 1.0, "RPBE": 1.0}}, "notes_on_the_results": {"doubts": ["For the terrace site, saddle on the terrace and saddle of the descent by exchange, the program warned in r²SCAN+rVV10 that it couldn't confirm the electronic state as the lowest.", "The clean slab is magnetic in r²SCAN+rVV10 (up to 0.38 μB on an atom), but not in PBEsol and RPBE. That magnetism may be an error of the functional, which its values then carry."]}, "run_times": ["r²SCAN+rVV10 relaxation of a bulk metal in the DFT code (1 atoms): 12 s on 8 vCPUs (AMD EPYC).", "r²SCAN+rVV10 relaxation of a clean slab (80 atoms): 391 s on one H100.", "PBEsol relaxation of a bulk metal in the DFT code (1 atoms): 8 s on 8 vCPUs (AMD EPYC).", "PBEsol relaxation of a clean slab, 2 runs (80 atoms): 20 to 40 s each on one H100.", "search for sites and paths on the learned potential PET-MAD-S v1.6.0 (81 atoms): 357 s on 8 vCPUs (AMD EPYC).", "PBEsol single points that steer the search in the DFT code, 4 runs (81 atoms): 21 to 33 s each on one H100.", "search for sites and paths on the learned potential PET-OMAD-S v1.0.0, corrected to the DFT points so far, 3 runs (81 atoms): 110 to 375 s each on 8 vCPUs (AMD EPYC, Intel Xeon).", "PBEsol points that settle a minimum, and its search for lower states, in the DFT code, 3 runs (81 atoms): 46 to 57 s each on one H100.", "PBEsol points that settle a saddle, and its search for lower states, in the DFT code, 4 runs (81 atoms): 48 to 87 s each on one H100.", "PBEsol single point of a clean slab, with the search for lower states, in the DFT code (80 atoms): 34 s on one H100.", "PBEsol states of a free atom in the DFT code (1 atoms): 11 s on 8 vCPUs (AMD EPYC).", "PBEsol single points for the adatom's vibrations in the DFT code, 6 runs (81 atoms): 28 to 50 s each on one H100.", "r²SCAN+rVV10 single point of a clean slab, with the search for lower states, in the DFT code (80 atoms): 180 s on one H100.", "r²SCAN+rVV10 states of a free atom in the DFT code (1 atoms): 31 s on 8 vCPUs (AMD EPYC).", "r²SCAN+rVV10 points that settle a minimum, and its search for lower states, in the DFT code, 3 runs (81 atoms): 175 to 238 s each on one H100.", "r²SCAN+rVV10 points that settle a saddle, and its search for lower states, in the DFT code, 4 runs (81 atoms): 158 to 486 s each on one H100.", "RPBE relaxation of a bulk metal in the DFT code (1 atoms): 9 s on 8 vCPUs (AMD EPYC).", "RPBE relaxation of a clean slab, 2 runs (80 atoms): 24 to 44 s each on one H100.", "RPBE single point of a clean slab, with the search for lower states, in the DFT code (80 atoms): 39 s on one H100.", "RPBE states of a free atom in the DFT code (1 atoms): 11 s on 8 vCPUs (AMD EPYC).", "RPBE points that settle a minimum, and its search for lower states, in the DFT code, 3 runs (81 atoms): 54 to 66 s each on one H100.", "RPBE points that settle a saddle, and its search for lower states, in the DFT code, 4 runs (81 atoms): 65 to 88 s each on one H100."]}